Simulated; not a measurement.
{"formula": "Ca2ZrNi9", "space_group": "R-3m", "property": "magnetocrystalline anisotropy and orbital moments", "method": {"name": "r²SCAN with spin–orbit coupling, in the projected form, by second variation, summed by tetrahedra, without the spins' canting", "program": "dft", "known_error": "On 20 ferromagnetic metals in our tests, given their measured structures and orders, it had the measured easy direction for 16 and the anisotropy constant within a factor of two for 10, but another order can reverse its sign. r²SCAN has no unique form for spins that can tilt. On 60 random magnets with small cells, in the DFT code but with smearing, older PAW data and coarser k-meshes, the spin–orbit part in its multicollinear form, which we trust less, differed from the projected form's by a median of 21%, and had the other sign for 6."}, "notes": ["The anisotropy is for 0 K, and includes the dipolar energy. We haven't tested the orbital moments against measurements.", "An element's sites are numbered as they come in the structure."], "caution": "Some of these results are doubtful; see the notes after them.", "structure": {"cell": {"a": 4.836, "c": 24.304}, "sites": [["Ca", "6c", 0, 0, 0.1406], ["Zr", "3a", 0, 0, 0], ["Ni", "3b", 0, 0, 0.5], ["Ni", "6c", 0, 0, 0.3331], ["Ni", "18h", 0.1662, 0.8338, 0.4126]], "relaxed_in": "r²SCAN", "starting_structure": "a calculated one from the Alexandria database"}, "values": {"anisotropy_constant_MJ_per_m3": -0.037, "anisotropy_energy_meV_per_magnetic_atom": -0.0042, "easy_plane_at_right_angles_to": "c", "direction_is_clear_of_the_k_point_error": false, "spin_magnetisation_T": 0.16, "orbital_moments_μB": {"spins along c": {"Zr": -0.006, "Ni1": 0.011, "Ni2": 0.014, "Ni3": 0.026}, "spins along a": {"Zr": -0.007, "Ni1": 0.014, "Ni2": 0.019, "Ni3": 0.027}}}, "ground_state": {"method": "r²SCAN", "program": "dft", "energy_above_hull_meV_per_atom": 49, "magnetic_order": "ferromagnetic", "kind_of_order_is_decided_in_this_method": false}, "notes_on_the_results": {"notes": ["Spin–orbit coupling is added to the collinear state by second variation. In r²SCAN the spin moments within atomic spheres are Ca −0.04, Zr −0.12, Ni1 0.19, Ni2 0.33, Ni3 0.36 μB.", "The spins come out lying in the plane at right angles to c. Along c they cost 0.0042 meV per magnetic atom more, so K = −0.0373 MJ/m³, to within about 0.0191 from the k-points and how they are summed. K is too near its error, so which direction is easier isn't settled.", "In meV per magnetic atom, the energy along a less that along c is made of −0.0064 from spin–orbit coupling in second variation with smearing, +0.0020 from removing the smearing and +0.0001 from the dipolar fields between the atoms (without a sample's shape). Half the change in each element's spin–orbit energy is Ca +0.0000, Zr +0.0001, Ni −0.0061. That splits what two elements cause together equally between them, and would add up to the first part if second order were exact.", "Orbital moments are means over a site's atoms, projected on orthogonalised (Löwdin) atomic orbitals, in second variation, and positive where parallel to the atom's spin.", "The anisotropy field 2|K|/M would be 0.58 T, but no field, magnetic hardness or energy product is given as a value, since K's sign isn't settled.", "The dipolar part is summed over the spin density of the run without spin–orbit coupling. It leaves out each atom's field on itself, taking an atom to be all the points that lie nearest to it.", "In its projected form, r²SCAN sees the spin density only along the direction that is being tested, so a tilt of the spins away from that direction has no exchange field. Symmetry lets the spins cant when they lie along some of these directions. The projected form leaves out the energy of that canting, which can exceed the whole anisotropy, and reverse its sign.", "The finest k-mesh has 2,048 points. The directions' energies are summed on it by tetrahedra, which have no smearing but converge more slowly with the k-mesh. The density, the spin and orbital moments and the elements' shares have a Gaussian smearing of 0.1 eV. The PAW data and the cutoff, of 528 eV, are the defaults of the DFT code.", "The remaining notes are on the crystal's structure and ground state.", "The magnetic order is undecided, since the lowest states are too close to rank with confidence. DFT often gives a metal weak moments that the real one lacks, so this one's may not be real."]}, "run_times": {"this_property": ["r²SCAN single point (12 atoms, 256 k-points, spin-polarised): 27 s on 4 vCPUs (Intel Xeon).", "NumPy and SciPy, dipolar sum over the spin density: 6 s on 4 vCPUs (Intel Xeon).", "r²SCAN single point with force-theorem magnetic anisotropy, continued from the converged state (12 atoms, 256 k-points, 2,048-point k-mesh for the non-self-consistent bands, spin-polarised): 4.0 min on 4 vCPUs (Intel Xeon).", "Together these used 18 vCPU-minutes."]}}